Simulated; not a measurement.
{"material": "amorphous Hf₅₂Sc₂₄Si₁₇Al₇ oxynitride with 50% N", "nominal_atomic_percent": {"Al": 2.83, "Hf": 21.0, "N": 29.81, "O": 29.81, "Sc": 9.69, "Si": 6.87}, "how_its_cells_were_made": "The learned potential PET-MAD-S 1.6 cooled 6 melts of about 102 atoms (starting temperature 4300 to 4500 K) at 94 to 300 K/ps, with its pressure corrected to DFT's, to 45% of their starting temperature, and then to 300 K in a few ps. VASP, in r²SCAN+rVV10 without spin, then relaxed each glass's atoms and volume at 0 K. Springs kept the hot anions from pairing. So fast a quench leaves more disorder than a real glass has, and the composition may really crystallise or unmix.", "cell": "Number 5 of 6. One cell's values scatter about the glass's.", "atoms_in_the_cell": {"Al": 3, "Hf": 21, "N": 30, "O": 29, "Sc": 9, "Si": 7}, "structure": {"method": "A learned potential's quench, last relaxed in r²SCAN+rVV10 by our DFT code.", "cubic_cell_side_angstrom": 10.689, "positions_angstrom": {"Al": [[4.09, 7.23, 9.62], [8.99, 5.07, 9.11], [4.73, 1.06, 6.07]], "Hf": [[2.26, 2.71, 5.89], [6.2, 6.34, 4.18], [6.77, 1.64, 8.68], [4.51, 3.5, 3.51], [8.52, 4.47, 3.49], [7.47, 9.33, 1.99], [10.0, 2.54, 6.47], [0.17, 7.54, 9.38], [10.41, 1.11, 2.31], [4.22, 10.16, 10.2], [0.35, 3.2, 9.47], [3.14, 8.64, 6.73], [7.65, 1.34, 4.46], [9.31, 0.2, 9.64], [8.74, 6.77, 6.82], [1.79, 8.83, 1.88], [5.47, 6.02, 1.15], [6.84, 3.73, 6.41], [2.9, 6.19, 4.0], [3.79, 2.83, 8.74], [4.25, 5.75, 6.82]], "N": [[7.09, 5.31, 2.4], [5.53, 10.28, 1.37], [9.38, 4.18, 10.63], [5.02, 1.29, 9.73], [10.68, 9.62, 9.01], [8.96, 6.9, 9.56], [3.7, 8.27, 0.81], [3.93, 5.54, 10.51], [6.45, 1.58, 6.47], [5.72, 3.55, 8.34], [0.93, 2.06, 7.75], [8.24, 6.15, 4.91], [2.36, 3.09, 10.35], [1.35, 7.23, 3.19], [5.47, 4.75, 5.38], [9.11, 2.73, 2.44], [5.79, 8.39, 3.21], [4.56, 5.68, 2.95], [3.03, 4.17, 7.27], [4.09, 2.61, 1.74], [4.92, 7.53, 5.56], [10.18, 1.58, 0.26], [1.59, 9.75, 6.27], [10.1, 5.49, 2.69], [8.37, 3.15, 5.2], [2.63, 4.19, 4.2], [0.57, 7.47, 0.72], [7.68, 5.14, 7.78], [0.56, 1.8, 4.64], [1.17, 5.29, 9.47]], "O": [[2.6, 0.42, 0.57], [7.5, 2.07, 0.11], [5.37, 6.28, 8.44], [3.33, 9.37, 3.12], [8.85, 1.94, 8.38], [9.47, 8.62, 5.53], [6.8, 7.57, 0.72], [10.67, 6.94, 7.34], [0.53, 4.12, 5.7], [8.5, 0.13, 2.95], [8.74, 7.88, 2.44], [9.22, 0.62, 5.86], [1.76, 5.05, 1.49], [6.26, 2.19, 3.31], [1.43, 2.23, 2.11], [4.48, 10.03, 5.7], [5.28, 8.61, 9.39], [2.53, 6.62, 5.93], [7.46, 8.1, 7.4], [10.1, 4.27, 7.92], [3.0, 7.19, 8.23], [3.94, 2.04, 4.86], [7.53, 10.38, 8.56], [8.31, 9.69, 0.21], [3.15, 9.77, 8.5], [6.86, 9.91, 4.99], [6.78, 5.15, 10.41], [3.48, 1.48, 7.27], [0.46, 9.99, 2.91]], "Sc": [[1.21, 5.36, 7.31], [9.8, 7.36, 3.96], [7.27, 8.41, 9.48], [8.55, 6.3, 0.98], [1.48, 0.06, 8.03], [5.81, 1.62, 1.26], [8.08, 9.81, 6.59], [0.79, 3.65, 3.52], [0.2, 10.35, 5.0]], "Si": [[2.67, 2.04, 1.04], [2.38, 4.89, 10.61], [4.58, 9.05, 2.12], [5.47, 9.0, 4.84], [0.72, 6.25, 1.88], [8.91, 2.77, 0.7], [6.34, 5.04, 8.87]]}}, "density": {"method": "The volume that VASP's r²SCAN+rVV10 gave after the learned potential's quench.", "known_error": "It was 4% from the measured density (root mean square) in 45 oxide glasses and dense films.", "g_per_cm3": 7.23}, "thermal_conductivity": {"method": "Calculated by the harmonic theory of Allen and Feldman, in r²SCAN+rVV10 without spin, by our plane-wave PAW DFT code. That relaxed the cell's atoms again at its volume, to 0.003 eV/Å, and found its force constants by perturbation theory, at 500 eV and Γ. They were interpolated to 4×4×4 wavevectors, with the long-ranged forces of the Born charges. A mode's diffusivity sums its couplings to the others by the heat flux, and we gave that sum's delta function a Gaussian's standard deviation of 1.3 meV, which is four spacings of the lower half of the modes. The modes have Bose–Einstein statistics, and the structure is frozen at every temperature. Anharmonicity, the long free paths of sound waves, any electrons' heat and a film's interfaces are left out.", "known_error": "It usually reads low, and it failed its check on films. For about 55 bulk oxide glasses at room temperature, it gave a median 0.8 of the measured value, and 0.65 to 1.1 for eight in ten. About a quarter of those were measured as diffusivities, which we multiplied by our own heat capacities. For 19 oxide and nitride films the median was 0.8 too, but that range was 0.5 to 1.6, and it predicted the changes between one laboratory's films no better than assuming none. In–Zn and In–Ga–Zn oxides read 0.45 to 0.75, and no oxide of Hf or Zr could be checked. Other temperatures are nearly unchecked, and the cold values can be much lower still, as Si₃N₄'s was at 100 K.", "cautions": ["Some of these results are doubtful; see the notes after them."], "at_300_k_w_per_m_k": 0.807, "along_x_y_and_z_at_300_k_w_per_m_k": [0.833, 0.794, 0.793], "by_temperature_w_per_m_k": {"100 K": 0.386, "150 K": 0.537, "200 K": 0.655, "250 K": 0.742, "300 K": 0.807, "400 K": 0.889, "500 K": 0.937, "600 K": 0.966}, "notes_on_the_results": {"cautions": ["In this cell, some interpolated modes away from Γ are imaginary, and are left out."]}}, "dielectric_response": {"method": "Perturbation theory in r²SCAN+rVV10 by our DFT code, on a shifted 2×2×2 mesh, with the ions' part from the harmonic modes at Γ. One soft mode can dominate that part in a cell.", "known_error": "These weren't themselves checked against measurements. In 356 oxide cells both constants were a median 2% above those of a method in VASP, whose static constant erred by about 25% against measured oxides. That one was 1.6 to 1.8 times too high for five of nine films with much La or Zr, and only 0.4 to 0.6 of the four highest measured constants, those of Nb₂O₅, SrTa₂O₆, LaLuO₃ and a bismuth borate.", "electronic_dielectric_constant": 5.4, "static_dielectric_constant": 24.9, "mean_born_charges_e": {"Al": 2.95, "Hf": 4.77, "N": -3.09, "O": -2.52, "Sc": 3.72, "Si": 3.31}}, "notes_on_the_results": {"remarks": ["1 of the 6 melts showed Bragg peaks at first, and ended amorphous only when cooled again, faster."]}, "run_times": ["r²SCAN+rVV10 relaxation, perturbation theory with a field and Allen–Feldman sums in our DFT code (99 atoms): 740 s on 16 vCPUs (AMD EPYC)."]}